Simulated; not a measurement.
{"formula": "KMoO2(PO4)", "space_group": "Fddd", "property": "spin–orbit splittings at the band edges", "method": {"name": "r²SCAN with spin–orbit coupling", "program": "dft", "known_error": "In our tests on 11 semiconductors with no atom heavier than tellurium, r²SCAN's split-off energies were typically 5% under the measured ones (in Carrier and Wei, arXiv:cond-mat/0403409), while its gaps are usually too narrow, and its spin splittings have had only one test against measurement (Sakano et al., arXiv:1205.3005)."}, "notes": ["The bands, and so the gap, were made self-consistent with spin–orbit coupling, with no atom moved.", "The crystal has an inversion, which with time reversal keeps every level twofold, so no band's spins are split.", "The remaining notes are on the crystal's structure and ground state.", "In a wide-gap oxide of Ti, V, Nb, Ta, Mo or W, the gap in r²SCAN is typically 0 to 15% below the measured edge of absorption, by our tests."], "structure": {"origin_choice": 2, "cell": {"a": 11.142, "b": 12.373, "c": 15.503}, "sites": [["K", "16e", 0.3444, 0.125, 0.125], ["Mo", "16f", 0.125, 0.4029, 0.125], ["P", "16g", 0.125, 0.125, 0.4908], ["O", "32h", 0.0337, 0.0683, 0.4294], ["O", "32h", 0.0627, 0.0387, 0.7061], ["O", "32h", 0.0781, 0.3158, 0.2027]], "relaxed_in": "r²SCAN", "starting_structure": "a calculated one from the Materials Project"}, "values": {"r²SCAN_gap_without_the_coupling_eV": 3.16, "r²SCAN_gap_with_the_coupling_eV": 3.16, "valence_top_at": "Γ", "conduction_bottom_at": "Γ", "valence_spin_splitting_meV": 0, "valence_spin_splitting_coefficient_α_eV_Å": 0, "conduction_spin_splitting_meV": 0, "conduction_spin_splitting_coefficient_α_eV_Å": 0}, "ground_state": {"method": "r²SCAN", "program": "dft", "energy_above_hull_meV_per_atom": 0, "magnetic_order": "none"}, "notes_on_the_results": {"notes": ["Without the coupling, neither edge is a threefold level that lies clear of the other bands, so no split-off energy is given."]}, "run_times": {"this_property": ["r²SCAN+SOC single point with band energies (36 atoms, 16 k-points, with a search for the band edges over many further k-points): 48 s on 16 vCPUs (AMD EPYC)."]}}